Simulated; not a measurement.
{"formula": "RuSb2", "space_group": "Pnnm", "property": "sound speeds, the Debye temperature, and rough estimates of the thermal conductivity", "method": {"name": "Christoffel's equation for sound, starting from the crystal as relaxed in revPBE", "program": "dft", "run_in": "revPBE", "by_quantity": ["Debye temperature, longitudinal speed of sound, transverse speed of sound: revPBE, from the elastic constants"], "in_general": "The elastic constants, from strained cells in the ground state's own method, give the speeds and the Debye temperature. Cahill's model gives the conductivity of a glass, and Slack's formula a rough one for the crystal, with no scattering calculated and the anharmonicity guessed from Poisson's ratio. In our test on 51 measured crystals, with r²SCAN's elastic constants, Slack's was typically off by a factor of 2.6, either way. The ground state's own program gives the stresses. Our own scripts fit the elastic constants to them, and apply the published formulas."}, "structure": {"cell": {"a": 6.047, "b": 6.777, "c": 3.242}, "sites": [["Ru", "2a", 0, 0, 0], ["Sb", "4g", 0.1824, 0.3578, 0]], "relaxed_in": "revPBE", "starting_structure": "a measured one from the Crystallography Open Database"}, "values": {"longitudinal_sound_speed_of_a_polycrystal_in_km/s": 4.95, "shear_sound_speed_of_a_polycrystal_in_km/s": 2.96, "Debye_mean_of_the_sound_speeds_in_km/s": 3.23, "highest_sound_speed_in_any_direction_in_km/s": 5.6, "lowest_sound_speed_in_any_direction_in_km/s": 2.23, "acoustic_impedance_of_a_polycrystal_in_MRayl": 42.6, "Debye_temperature_from_the_elastic_constants_in_K": 343, "least_lattice_thermal_conductivity_at_300_K_by_Cahill's_model_in_W/(m_K)": 0.71, "lattice_thermal_conductivity_at_300_K_by_Slack's_formula_in_W/(m_K)": 22.5}, "notes_on_the_results": {"notes": ["Sound, from the elastic constants by the DFT code's revPBE: in a polycrystal 4.95 km/s lengthwise and 2.96 in shear, from a bulk modulus of 111 GPa, a shear modulus of 75.3 GPa and a density of 8.61 g/cm³. Its acoustic impedance is 42.6 MRayl.", "The three waves' speeds in km/s are 5.02, 3.53 and 3.15 along a; 5.50, 3.53 and 2.23 along b; 4.62, 3.15 and 2.23 along c. Over all directions they range from 2.23 to 5.60.", "Debye temperature: 343 K, from a mean speed of 3.23 km/s, which is over the single crystal's directions and weights the slowest waves most.", "Cahill's model gives 0.71 W/(m K) at 300 K for the conductivity that its lattice would have as a glass, which is roughly the least that it could have.", "Slack's formula gives 23 W/(m K) at 300 K, for 6 atoms in the primitive cell and a Grüneisen parameter of 1.38, which is only guessed from Poisson's ratio, 0.22. No scattering of phonons was calculated."]}, "run_times": {"this_calculation": ["revPBE relaxation in a fixed cell for the elastic constants, 6 runs (6 atoms, 2,310 k-points): from 34 s (4 steps) to 95 s (5 steps) on 16 vCPUs, summing to 6.7 min."]}}